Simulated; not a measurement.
{"formula": "RbLiCu2Cl4", "space_group": "I222", "property": "refractive index and optical absorption", "method": {"name": "r²SCAN+rVV10 by independent particles, moved to HSE06's gap, without excitons, local fields, phonons or spin–orbit coupling", "program": "dft", "known_error": "In our tests on 54 crystals with direct gaps over 1.2 eV, it missed the refractive index measured below the gap by 3% on average, while Abbe numbers were about a quarter too high, and absorption near the edge was often only half the measured."}, "notes": ["The onsets share the error of HSE06's gap. In our tests on 80 compounds of Cu or Ag, HSE06 missed the measured gap by 0.35 eV on average, and was usually too narrow.", "The remaining notes are on the crystal's structure and ground state.", "r²SCAN binds monovalent Cu in halides too weakly against divalent Cu and the metal, by 0.3 to 0.5 eV for each Cu atom in our tests against measurement. So it makes the real CuCl, CuBr and CuI unstable, and halides with less Cu too stable.", "r²SCAN+rVV10 puts Cu's and Ag's filled d levels too high, so such a compound's gap is typically 1 to 2 eV too narrow, and can close."], "structure": {"cell": {"a": 6.345, "b": 7.455, "c": 8.177}, "sites": [["Rb", "2a", 0, 0, 0], ["Li", "2c", 0, 0, 0.5], ["Cu", "4j", 0, 0.5, 0.1564], ["Cl", "8k", 0.229, 0.1699, 0.3306]], "relaxed_in": "r²SCAN+rVV10", "starting_structure": "a calculated one from the Alexandria database"}, "values": {"refractive_index_at_long_wavelengths": 1.73, "electronic_permittivity": 3.01, "refractive_index_at_589_nm": 1.77, "refractive_index_at_589_nm_by_polarisation": {"along a": 1.77, "along b": 1.76, "along c": 1.77}, "birefringence_at_long_wavelengths": 0.018, "birefringence_at_589_nm": 0.017, "abbe_number": 31, "onset_of_direct_absorption_at_1_per_μm_eV": 4.81, "onset_above_band_gap_eV": 1.07, "onset_of_direct_absorption_at_10_per_μm_eV": 5.07, "direct_absorption_at_589_nm_per_μm": 0, "efficiency_of_an_ideal_solar_cell_0.5_μm_thick_by_direct_absorption_percent": 0.0}, "ground_state": {"method": "r²SCAN+rVV10", "program": "dft", "energy_above_hull_meV_per_atom": 41, "magnetic_order": "none"}, "notes_on_the_results": {"notes": ["Every transition is moved up by 1.45 eV, which makes the least direct gap 4.67 eV, as in HSE06. The band gap in HSE06 is 3.73 eV, and without phonons nothing is absorbed between the two.", "The transition across r²SCAN+rVV10's least direct gap, at Γ, is forbidden or nearly so: its Kane energy 2|p|²/m is under 0.01 eV. The first transition at that point whose mean Kane energy is 1 eV or more lies 2.34 eV higher.", "Some polarisation reaches 1 per μm at 4.77 eV, and at 4.88 eV all of them do, a spread of 0.11 eV. By axis, it is first reached at 4.88 eV along a, 4.87 eV along b and 4.77 eV along c.", "Up to 12 eV, the mean ε₂, smoothed by 0.1 eV, has peaks of 3.1 at 5.2 eV, 2.7 at 5.9 eV, 2.5 at 7.7 eV and 3.2 at 9.1 eV."]}, "run_times": {"this_property": ["HSE06 single point with band energies (8 atoms, 45 k-points, bands at 5 k-points): 17 s on 16 vCPUs (Intel Xeon).", "r²SCAN+rVV10 single point with independent-particle optics (8 atoms, 96 k-points, 48-point k-mesh for the optics, 76 bands, k·p interpolation between the k-points): 52 s on 4 vCPUs (Intel Xeon).", "r²SCAN+rVV10 single point with independent-particle optics (8 atoms, 96 k-points, 1 k-point for the optics, 17 empty bands): 31 s on 4 vCPUs (Intel Xeon).", "Together these used 10 vCPU-minutes."]}}